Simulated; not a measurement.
{"material": "amorphous SiO₂/largely crystalline HfO₂ with an oxide layer of 75% Al and 25% Sr", "family": "dipole layers between amorphous silica and largely crystalline hafnia", "design": {"dopant": "Al", "codopant": "Sr", "share": 25}, "added_cations_1e14_per_cm2": {"Al": 5.44, "Sr": 1.81}, "method": "Learned potentials made this structure. NEP89 quenched the two films, and PET-MAD relaxed them, and then, with every mass set to 25 u, melted the middle of the stack at 5000 K, held it at 3200 K for 4.5 ps, cooled it to 1400 K in 9 ps and then to 100 K, and relaxed it. r²SCAN at 500 eV (PAW, Γ point, dipole correction) then relaxed it for up to 12 steps, towards 0.12 eV/Å. Atoms tagged 0 stayed where the potentials put them, and those tagged 2 moved as one body. The undoped stacks' and crystalline oxides' values were calculated beforehand in the DFT code, with the same PAW files. A threshold shift is the vacuum step of a blank, which is the same stack with a layer of HfO₂, less this stack's.", "check_against_measurements": "This method missed its check: for six elements, differences between mean shifts were 0.32 V off, where 0.25 was allowed and predicting no change gives 0.44. That supports a large change's direction, and not its size. The other quantities are unchecked. Measured with Al alone, in other stacks: +40 mV for each 10¹⁴/cm² (Suarez-Segovia et al., IEEE Electron Device Letters), and +0.12 V for 0.56 nm of its oxide (Zheng et al., IEEE Transactions on Electron Devices, 2022). Measured with Sr alone, in other stacks: the most negative of five caps of unknown dose (Kirsch et al., Applied Physics Letters, 2008), whose shifts were 0.25 to 0.6 V in size (Sivasubramani et al., VLSI Symposium 2007).", "limits": "There is no silicon channel, gate metal or fixed charge, and the layer was put at the interface by hand. The potentials have no explicit long-range electrostatics. PET-MAD's energies favour large dipoles more than r²SCAN's do, so it probably exaggerates differences between layers. The slab's free faces can set its gap. The melt's height is fixed by an assumed volume for each oxide, which the added thickness mostly repeats.", "note": "This is one small glass. Its step scatters from glass to glass by 0.6 to 1.2 V, depending on the layer, so only the mean of many is a prediction. A state's shares are as the DFT code divides it among the atoms, and another division would give other shares.", "zero_of_the_shifts": "The blank only adds HfO₂ to HfO₂, which should shift nothing, yet its vacuum step lies 0.26 ± 0.05 V from that of the stack with no layer, for an unknown cause. So the zero of these shifts is unsure by about that much, and those from the blank were mostly more negative than the measured ones. This layer's mean shift is negative from the blank and positive from the stack with no layer, so the calculation doesn't show which way it moves a threshold.", "threshold_shift_of_all_cells_V": {"mean": -0.218, "standard_error": 0.081, "cells": 128, "mean_from_the_stack_with_no_layer": 0.046}, "r2SCAN": {"vacuum_step_hafnia_less_silica_eV": -1.082, "slab_gap_eV": 4.289, "highest_filled_state_shares": {"Si": 0.0, "O": 0.94, "Hf": 0.05, "Al": 0.01, "Sr": 0.0}, "lowest_empty_state_shares": {"Si": 0.0, "O": 0.4, "Hf": 0.6, "Al": 0.0, "Sr": 0.0}, "threshold_shift_V": -0.544, "largest_force_left_eV_per_angstrom": 0.079, "dopants": {"Al": {"effective_coordination_number": 4.03, "oxygen_bond_angstrom": 1.782, "share_of_its_oxygens_on_Si": 0.36, "share_of_its_oxygens_on_Hf": 0.64}, "Sr": {"effective_coordination_number": 6.24, "oxygen_bond_angstrom": 2.612, "share_of_its_oxygens_on_Si": 0.62, "share_of_its_oxygens_on_Hf": 0.46}}, "Si_O_Si_bridges": 42, "oxygens_on_one_Si": 12, "O_O_bonds": 0}, "structure_from_the_learned_potentials": {"cell_angstrom": [10.5, 10.5, 29.0], "elements": "Si Si O O Si O O Si O Si Si Si O O O O Si Si O O O O Si O O O O O Si O Si O O O O O Si O Si O Si O O O O O O O O O Si O Si Si Si Si O Si O O O O O Si Si O O O O O O Si O O O O O O Hf O O O O O Hf O O Hf O Hf O O Hf O O O Hf Hf O Hf Hf O O Hf O O O O Hf Hf O Hf Hf Hf O O O O Hf O O O O O O O Hf O Hf Hf O O Hf O O O O Hf Hf Hf O Hf O O O Al Al Sr O Sr O O O Al O O Al O Al O Al O O", "tags": "1001111011100101110100101010010110101001110001111110100011100001001110101122122121122222211111211212222112122221212111122211111121222121212111221111111111111111111", "positions_angstrom": [[8.388, 2.384, 11.355], [10.06, 7.42, 6.465], [2.42, 7.739, 7.604], [3.669, 8.226, 9.979], [7.998, 0.308, 13.445], [0.634, 3.584, 9.517], [6.427, 5.648, 10.333], [6.4, 3.985, 7.012], [5.564, 3.988, 12.461], [2.24, 1.039, 12.297], [5.269, 8.123, 14.381], [7.18, 6.887, 6.159], [9.618, 8.591, 7.517], [1.031, 10.423, 12.664], [2.889, 2.609, 8.528], [0.437, 9.793, 10.212], [10.367, 4.412, 10.632], [7.6, 4.705, 9.745], [6.654, 5.325, 6.069], [0.806, 5.467, 11.407], [2.307, 5.9, 5.808], [6.117, 7.909, 5.428], [5.219, 4.929, 11.185], [0.992, 3.598, 7.002], [4.281, 4.113, 10.14], [8.722, 7.001, 5.599], [10.255, 7.971, 11.851], [6.251, 1.048, 8.575], [8.091, 9.01, 7.882], [4.324, 6.071, 11.826], [3.432, 8.661, 8.454], [2.242, 1.06, 10.663], [8.623, 0.398, 14.908], [0.709, 1.144, 8.449], [7.361, 3.405, 10.687], [4.889, 4.062, 7.581], [0.784, 6.84, 12.341], [2.571, 5.163, 8.282], [4.986, 8.916, 6.053], [8.952, 10.013, 12.376], [1.581, 0.198, 9.449], [8.068, 1.848, 12.835], [0.806, 8.001, 5.561], [0.138, 6.085, 7.226], [6.625, 2.439, 6.43], [2.946, 9.67, 17.776], [8.277, 1.142, 10.335], [0.428, 6.31, 13.794], [9.783, 3.202, 11.602], [9.099, 5.232, 10.026], [5.182, 10.287, 12.399], [2.778, 10.134, 8.446], [10.425, 9.577, 11.765], [1.266, 2.675, 8.336], [3.678, 4.028, 8.648], [6.469, 0.862, 6.951], [6.876, 8.119, 14.236], [3.292, 8.582, 16.55], [4.454, 9.108, 15.449], [7.447, 4.266, 8.211], [7.717, 10.283, 6.895], [4.834, 8.659, 7.66], [3.55, 8.438, 5.367], [6.982, 0.294, 9.82], [1.484, 5.181, 7.056], [7.299, 7.582, 7.645], [1.936, 2.391, 13.078], [7.689, 9.408, 9.384], [6.368, 0.112, 13.449], [5.354, 0.035, 6.026], [3.788, 0.533, 12.64], [2.321, 7.546, 5.989], [10.107, 7.936, 19.995], [8.917, 6.094, 15.716], [3.653, 4.362, 23.582], [6.098, 7.856, 23.63], [7.76, 0.814, 19.979], [6.418, 6.104, 21.818], [7.535, 0.856, 22.098], [0.692, 6.24, 17.734], [3.697, 6.101, 21.622], [6.63, 7.434, 16.674], [4.57, 8.032, 19.783], [8.952, 9.604, 21.621], [7.536, 4.355, 22.104], [8.906, 7.856, 23.579], [3.652, 0.857, 23.573], [2.287, 7.853, 22.1], [6.094, 0.852, 23.623], [1.149, 4.241, 17.353], [3.715, 4.729, 17.766], [7.814, 3.754, 14.554], [9.207, 9.574, 19.457], [5.791, 6.089, 18.682], [8.9, 0.858, 23.574], [3.977, 7.328, 17.338], [0.456, 6.858, 15.716], [10.2, 6.104, 23.207], [10.392, 4.256, 19.184], [2.287, 4.355, 22.104], [4.952, 9.602, 23.201], [6.417, 2.606, 21.816], [1.172, 9.605, 21.82], [6.368, 4.095, 18.763], [10.494, 9.451, 17.888], [6.097, 4.351, 23.633], [9.495, 8.458, 15.611], [8.946, 2.609, 21.622], [4.949, 6.103, 23.209], [2.284, 0.856, 22.102], [3.696, 2.612, 21.623], [0.462, 6.283, 19.746], [7.538, 7.854, 22.103], [3.51, 2.856, 19.415], [1.168, 6.104, 21.813], [10.368, 1.007, 19.411], [1.943, 8.191, 15.782], [7.592, 8.271, 19.803], [9.242, 2.732, 19.56], [8.904, 4.362, 23.579], [3.7, 9.602, 21.617], [1.167, 2.605, 21.812], [2.862, 0.768, 19.834], [4.849, 4.284, 20.08], [2.31, 4.538, 19.964], [2.049, 2.487, 17.947], [1.316, 0.501, 18.004], [8.067, 10.063, 17.549], [10.199, 9.603, 23.209], [5.048, 5.688, 16.467], [0.848, 7.852, 23.629], [0.843, 0.856, 23.631], [4.949, 2.604, 23.208], [1.677, 5.07, 15.66], [0.847, 4.352, 23.63], [7.806, 4.214, 20.055], [3.656, 7.855, 23.572], [3.829, 6.087, 19.476], [10.198, 2.605, 23.206], [6.159, 8.091, 18.513], [5.382, 10.063, 18.687], [6.78, 0.925, 18.295], [6.423, 9.603, 21.81], [8.946, 6.106, 21.621], [5.256, 2.318, 18.465], [3.852, 9.694, 19.606], [8.391, 4.459, 16.044], [10.267, 2.35, 14.394], [5.833, 0.008, 10.937], [2.971, 4.711, 13.617], [4.67, 6.654, 14.655], [4.885, 4.118, 15.13], [9.941, 3.687, 16.483], [6.193, 3.852, 14.056], [7.891, 2.619, 18.047], [0.373, 0.822, 16.282], [7.959, 7.564, 15.52], [2.184, 7.334, 19.928], [3.726, 7.65, 11.581], [6.823, 4.697, 16.873], [9.536, 10.077, 16.33], [2.23, 7.505, 12.376], [4.802, 8.67, 12.747]]}, "structure_after_r2SCAN": {"cell_angstrom": [10.5, 10.5, 29.0], "elements": "Si Si O O Si O O Si O Si Si Si O O O O Si Si O O O O Si O O O O O Si O Si O O O O O Si O Si O Si O O O O O O O O O Si O Si Si Si Si O Si O O O O O Si Si O O O O O O Si O O O O O O Hf O O O O O Hf O O Hf O Hf O O Hf O O O Hf Hf O Hf Hf O O Hf O O O O Hf Hf O Hf Hf Hf O O O O Hf O O O O O O O Hf O Hf Hf O O Hf O O O O Hf Hf Hf O Hf O O O Al Al Sr O Sr O O O Al O O Al O Al O Al O O", "tags": "1001111011100101110100101010010110101001110001111110100011100001001110101122122121122222211111211212222112122221212111122211111121222121212111221111111111111111111", "positions_angstrom": [[8.411, 2.362, 11.349], [10.06, 7.42, 6.465], [2.42, 7.739, 7.604], [3.674, 8.221, 9.974], [8.023, 0.251, 13.422], [0.639, 3.573, 9.518], [6.437, 5.634, 10.326], [6.4, 3.985, 7.012], [5.588, 3.96, 12.429], [2.266, 0.981, 12.291], [5.303, 8.023, 14.34], [7.18, 6.887, 6.159], [9.618, 8.591, 7.517], [1.049, 10.376, 12.651], [2.889, 2.609, 8.528], [0.448, 9.77, 10.196], [10.377, 4.4, 10.634], [7.613, 4.692, 9.747], [6.654, 5.325, 6.069], [0.84, 5.447, 11.383], [2.307, 5.9, 5.808], [6.117, 7.909, 5.428], [5.228, 4.914, 11.172], [0.992, 3.598, 7.002], [4.287, 4.098, 10.132], [8.722, 7.001, 5.599], [10.273, 7.928, 11.822], [6.251, 1.048, 8.575], [8.091, 9.01, 7.882], [4.323, 6.048, 11.806], [3.432, 8.661, 8.454], [2.257, 1.035, 10.661], [8.656, 0.316, 14.879], [0.709, 1.144, 8.449], [7.386, 3.387, 10.682], [4.889, 4.062, 7.581], [0.809, 6.811, 12.331], [2.571, 5.163, 8.282], [4.986, 8.916, 6.053], [8.966, 9.97, 12.337], [1.582, 0.193, 9.445], [8.079, 1.788, 12.81], [0.806, 8.001, 5.561], [0.138, 6.085, 7.226], [6.625, 2.439, 6.43], [2.979, 9.531, 17.721], [8.3, 1.135, 10.308], [0.442, 6.247, 13.765], [9.797, 3.19, 11.604], [9.112, 5.222, 10.026], [5.209, 10.233, 12.4], [2.778, 10.134, 8.446], [10.442, 9.533, 11.747], [1.266, 2.675, 8.336], [3.678, 4.028, 8.648], [6.469, 0.862, 6.951], [6.909, 8.02, 14.191], [3.316, 8.457, 16.49], [4.476, 9.001, 15.398], [7.447, 4.266, 8.211], [7.717, 10.283, 6.895], [4.834, 8.659, 7.66], [3.55, 8.438, 5.367], [6.993, 0.295, 9.819], [1.484, 5.181, 7.056], [7.299, 7.582, 7.645], [1.97, 2.333, 13.072], [7.685, 9.404, 9.379], [6.388, 0.053, 13.458], [5.354, 0.035, 6.026], [3.803, 0.46, 12.638], [2.321, 7.546, 5.989], [10.133, 7.776, 19.928], [8.94, 5.983, 15.712], [3.683, 4.191, 23.519], [6.128, 7.685, 23.567], [7.769, 0.653, 19.907], [6.448, 5.933, 21.755], [7.565, 0.685, 22.035], [0.728, 6.093, 17.696], [3.727, 5.93, 21.559], [6.65, 7.297, 16.613], [4.584, 7.867, 19.722], [8.982, 9.433, 21.558], [7.566, 4.184, 22.041], [8.936, 7.686, 23.516], [3.682, 0.686, 23.51], [2.317, 7.682, 22.036], [6.123, 0.681, 23.56], [1.204, 4.107, 17.318], [3.69, 4.61, 17.683], [7.846, 3.699, 14.496], [9.226, 9.411, 19.396], [5.789, 5.929, 18.606], [8.93, 0.687, 23.511], [4.004, 7.201, 17.261], [0.47, 6.74, 15.704], [10.23, 5.933, 23.144], [10.412, 4.09, 19.146], [2.317, 4.184, 22.041], [4.982, 9.431, 23.138], [6.447, 2.435, 21.752], [1.202, 9.434, 21.757], [6.388, 3.936, 18.702], [10.518, 9.302, 17.823], [6.127, 4.18, 23.57], [9.521, 8.348, 15.535], [8.976, 2.438, 21.558], [4.979, 5.932, 23.146], [2.313, 0.685, 22.039], [3.726, 2.441, 21.56], [0.469, 6.114, 19.709], [7.568, 7.683, 22.04], [3.54, 2.683, 19.358], [1.198, 5.933, 21.75], [10.388, 0.843, 19.366], [1.965, 8.068, 15.729], [7.614, 8.091, 19.742], [9.259, 2.567, 19.495], [8.934, 4.191, 23.516], [3.73, 9.431, 21.554], [1.196, 2.434, 21.749], [2.886, 0.596, 19.783], [4.867, 4.12, 20.006], [2.331, 4.368, 19.895], [2.077, 2.325, 17.897], [1.336, 0.35, 17.954], [8.091, 9.902, 17.483], [10.229, 9.432, 23.146], [5.068, 5.559, 16.412], [0.878, 7.681, 23.566], [0.873, 0.685, 23.568], [4.979, 2.434, 23.145], [1.664, 4.927, 15.599], [0.877, 4.181, 23.567], [7.824, 4.044, 19.993], [3.686, 7.684, 23.509], [3.839, 5.927, 19.42], [10.228, 2.434, 23.143], [6.176, 7.934, 18.463], [5.418, 9.907, 18.663], [6.803, 0.766, 18.209], [6.453, 9.432, 21.747], [8.976, 5.935, 21.558], [5.274, 2.161, 18.401], [3.875, 9.526, 19.548], [8.427, 4.34, 16.011], [10.328, 2.256, 14.386], [5.856, 0.003, 10.943], [2.975, 4.628, 13.579], [4.71, 6.548, 14.598], [4.906, 4.002, 15.077], [9.964, 3.562, 16.467], [6.226, 3.787, 14.01], [7.909, 2.457, 17.983], [0.406, 0.692, 16.236], [7.987, 7.453, 15.473], [2.197, 7.17, 19.88], [3.733, 7.625, 11.569], [6.853, 4.556, 16.823], [9.567, 9.953, 16.277], [2.242, 7.498, 12.372], [4.84, 8.61, 12.721]]}, "run_times": ["melt and quench of 2 cells with the learned potential PET-MAD, 64 runs (163 atoms): 3,071 to 5,896 s each on 4 vCPUs (AMD EPYC, Intel Xeon).", "r²SCAN relaxation, 128 runs (163 atoms): 116 to 960 s each on 16 vCPUs (AMD EPYC, Intel Xeon).", "HSE06 single point, 4 runs (163 atoms): 497 to 855 s each on 16 vCPUs (AMD EPYC, Intel Xeon)."]}